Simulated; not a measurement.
{"formula": "YVO2(SeO3)2", "space_group": "Aem2", "property": "piezoelectric response", "method": {"name": "r²SCAN, from the Berry phases and stresses of strained cells, the Born charges and the vibrations at Γ, at 0 K", "program": "dft", "known_error": "In our tests of r²SCAN on three crystals like wurtzite, d₃₃ was 2 to 20% from the measured one, and a soft crystal's coefficients, or those whose electrons' and atoms' parts largely cancel, can be much further off."}, "notes": ["The remaining notes are on the crystal's structure and ground state.", "The gap in r²SCAN is typically 20 to 30% too narrow, by our tests."], "caution": "Some of these results are doubtful; see the notes after them.", "values": {"largest_longitudinal_e_C_per_m2": null, "largest_longitudinal_d_pC_per_N": null, "largest_shear_d_pC_per_N": null, "size_of_hydrostatic_d_pC_per_N": null, "largest_longitudinal_g_mV_m_per_N": null, "largest_thickness_coupling_k2_percent": null, "largest_shear_thickness_coupling_k2_percent": null, "largest_clamped_film_e31f_C_per_m2": null, "largest_harvesting_figure_GPa": null, "e_C_per_m2": null, "d_pC_per_N": null}, "structure": {"cell": {"a": 10.58, "b": 7.255, "c": 8.055}, "sites": [["Y", "4a", 0, 0, 0], ["V", "4b", 0.5, 0, 0.0095], ["Se", "4c", 0.2021, 0.25, 0.311], ["Se", "4c", 0.2738, 0.25, 0.8523], ["O", "4b", 0.5, 0, 0.2079], ["O", "4c", 0.1229, 0.25, 0.9269], ["O", "4c", 0.1375, 0.25, 0.5093], ["O", "4c", 0.4664, 0.25, 0.4711], ["O", "8d", 0.1122, 0.0697, 0.2433], ["O", "8d", 0.3242, 0.0626, 0.9665]], "relaxed_in": "r²SCAN", "starting_structure": "a measured one from the Crystallography Open Database"}, "ground_state": {"method": "r²SCAN", "program": "dft", "energy_above_hull_meV_per_atom": 14, "magnetic_order": "none"}, "notes_on_the_results": {"notes": ["No reliable coefficients were found. A vibration at Γ is imaginary, at 415i cm⁻¹, so in r²SCAN the crystal would distort, unless zero-point motion or heat holds it. The response to a strain is given only at a minimum. That vibration's kinetic energy is 52% V and 47% O. Moving the atoms along the vibration at 415i cm⁻¹ would lower the space group to Pc."]}, "run_times": {"this_property": ["r²SCAN DFPT Γ-point phonons, permittivity and Born charges with their ground state (24 atoms, 72 k-points, further k-points of its own for the field's response): 3.1 min on 16 vCPUs (AMD EPYC)."]}}